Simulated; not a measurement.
{"step": "CHCHCHCHCHCH* → CHCHCHCHCHC* + H*", "face": "Co(0001)", "about": "Part of a network of reactions for the thermal atomic layer deposition of Co on itself. The slab was cut from the crystal at rev-vdW-DF2's lattice (a = 2.478, c = 4.003 Å), and is 6.0 Å thick, with its lowest 50% of atoms held. It's a magnet in rev-vdW-DF2, with up to 1.7 μB on an atom, and the learned potentials that proposed its structures take no spin. In rev-vdW-DF2's tests of this slab with Cl, CO and an adatom, a finer k-mesh than the energies' moved an energy of adsorption by up to 0.02 eV (1.2%), a wider cell (where the site was the same) by 0.01 eV (0.7%), and more held layers by 0.02 eV (0.9%), where the percentages are of those energies' mean size. r²SCAN+rVV10 makes the clean slab a stronger magnet than rev-vdW-DF2 does (1.80 μB an atom against 1.67), and can stand apart on it: counted from CH₄ and H₂, it puts a C atom 0.67 eV higher, against at most 0.13 on the pure metals without spin.", "method": "Plane-wave PAW DFT in our DFT code. rev-vdW-DF2 made the structures and vibrations, from starts that learned potentials proposed, and r²SCAN+rVV10, optB88-vdW and RPBE are single points on those structures. optB88-vdW is close kin to rev-vdW-DF2, so their agreement shows little, and RPBE has no dispersion, so it binds large fragments too weakly. A star marks what is adsorbed. Each fragment is alone in its cell on a clean face, where a film that grows is crowded and rough. Energies are electronic, with no zero-point energy unless they say so. The slab is Co64, with its lowest 32 atoms held, in a cell of 0.85 nm² by 22.5 Å, with a dipole correction. Its k-mesh is 2×2 shifted for structures and 3×3 shifted for energies, which are extrapolated from a Gaussian smearing of 0.2 eV. Each energy had a search for lower electronic states. rev-vdW-DF2's also tested for a magnet, and the other methods have spin only where it found one. Wavenumbers are with the slab held still, so by the reduced mass the stretch of a bond to one of its atoms is too low, by up to about half where that atom is much the lighter. Reactants and products are each at their lowest found, and apart, from runs that aren't among those timed here. Atoms count as bonded within 1.22 times the sum of their covalent radii plus 0.1 Å, and hollows of different stacking aren't told apart.", "search": "The learned potential PET-MAD began 18 scans and 40 guesses with the bonds half made, and refined the lowest, which it also tried at 24 other places. Another learned potential climbed from 32 copies of the lowest tops. DFT tried 1 of the lowest paths, and a lower one may exist. Moves between sites and conformers are taken to be faster than the step. One calculator jumped between all these structures, which is the likely cause of any warning on its trajectory's energy.", "known_errors": ["Against 15 barriers of small molecules on Ru, Rh, Ir and NiAl, derived from measurements (three are those of functionals that match molecular beams, one of them RPBE), the mean absolute error was 0.41 eV (46% of the mean size) in rev-vdW-DF2, 0.50 (55%) in r²SCAN+rVV10, 0.35 (39%) in optB88-vdW and 0.16 (18%) in RPBE. On average rev-vdW-DF2 put the 7 from the gas 0.56 eV (77%) too low, the 5 splittings on the surface 0.29 eV (31%) too low and the 3 recombinations 0.28 eV (22%) too high. In rev-vdW-DF2, 29 differences between them of over 0.2 eV (0.87 on average) were 58% off, and 86% had the right sign. So rev-vdW-DF2 missed our pass mark (0.2 eV and 25%, with differences under 50% off and 85% right in sign). RPBE met it. Trends between faces are barely tested. No measured case had a halogen, a precursor or a large ligand, or was on Mo or a silicide.", "A random 162 steps were searched again on PET-MAD alone, about three times as hard and from another seed. In rev-vdW-DF2 its top was over 0.1 eV lower (about 14% of a typical barrier) in 24, and that much higher in 11. Only 10 of the lower ones were converged saddles that lead to the products, and those were at most 0.5 eV lower.", "As a test of the program alone, VASP made r²SCAN+rVV10 single points on the same structures for 1099 steps of smaller fragments without spin. Its barriers differed from our DFT code's by a mean 0.004 eV (0.6% of their mean size), and by at most 0.03."], "outcome": "The top is a saddle that was converged on DFT's forces, with a negative curvature along its mode. DFT relaxations from its two sides gave the structures before and after it. Those could stop at 0.05 eV/Å, so either may be a shelf and no true minimum.", "top_above_the_reactants_eV": {"rev-vdW-DF2": 0.46, "r²SCAN+rVV10": 0.68, "optB88-vdW": 0.49, "RPBE": 0.54, "range": "0.22 eV, 41% of their mean size (0.22 eV without RPBE)"}, "reaction_energy_eV": {"rev-vdW-DF2": -0.04, "r²SCAN+rVV10": 0.09, "optB88-vdW": -0.02, "RPBE": 0.01, "range": "0.13 eV, of values near zero (0.13 eV without RPBE)", "signs": "differ"}, "rates": {"about": "By transition-state theory, at kT/h over the highest in free energy of the top and the two sides, with no tunnelling, diffusion or count of equivalent paths. Where two fragments meet, a constant is per site, and is to be multiplied by both coverages. The adsorbate's atoms vibrate harmonically on a rigid slab, with imaginary modes and those under 50 cm⁻¹ raised to that, which understates the entropy of what is loosely bound.", "°C": [200, 300, 400], "forward": {"rev-vdW-DF2_zero_point_change_to_the_top_eV": -0.12, "rev-vdW-DF2_prefactor_over_the_top_at_300_°C_per_s": "1.1e+13", "log10_rate_constant_per_s": {"rev-vdW-DF2": [9.4, 10.1, 10.6], "r²SCAN+rVV10": [7.0, 8.2, 8.9], "optB88-vdW": [9.1, 9.8, 10.4], "RPBE": [8.6, 9.4, 10.0], "range": [2.4, 1.9, 1.7], "range_without_RPBE": [2.4, 1.9, 1.7]}}, "backward": {"rev-vdW-DF2_zero_point_change_to_the_top_eV": -0.04, "rev-vdW-DF2_prefactor_over_the_top_at_300_°C_per_s": "1.5e+13", "log10_rate_constant_per_s": {"rev-vdW-DF2": [8.1, 9.1, 9.7], "r²SCAN+rVV10": [7.2, 8.3, 9.1], "optB88-vdW": [8.0, 9.0, 9.6], "RPBE": [7.9, 8.9, 9.6], "range": [0.9, 0.8, 0.6], "range_without_RPBE": [0.9, 0.8, 0.6]}}}, "in_rev-vdW-DF2": {"apart": {"CHCHCHCHCHCH*": "C to 3 Co (×2); C to 1 Co (×4)", "CHCHCHCHCHC*": "C to 3 Co (×2); C to 1 Co (×4)", "H*": "H to 3 Co"}, "along_the_path": {"before": {"eV_against_the_top_on_the_structures_mesh": -0.46, "parting_C1–H2_Å": 1.13, "bonded": "C to 3 Co (×2); C to 1 Co (×4)"}, "top": {"eV_against_the_top_on_the_structures_mesh": 0.0, "parting_C1–H2_Å": 1.68, "bonded": "C to 3 Co (×2); H to 1 Co; C to 1 Co (×4)"}, "after": {"eV_against_the_top_on_the_structures_mesh": -0.53, "parting_C1–H2_Å": 2.89, "bonded": "C to 3 Co (×2); H to 3 Co; C to 1 Co (×4)"}}, "at_the_top": {"bonds_to_the_slab_Å": {"C1–Co(s)": [1.84, 1.85, 1.94], "H2–Co(s)": [1.52], "C3–Co(s)": [2.1], "C5–Co(s)": [2.17], "C7–Co(s)": [2.1], "C9–Co(s)": [2.12], "C11–Co(s)": [1.9, 2.02, 2.05]}, "own_bonds_Å": {"C1–C3": 1.41, "C3–C5": 1.46, "C5–C7": 1.44, "C7–C9": 1.46, "C9–C11": 1.42}, "bader_charge_e": -1.11, "bader_charges_e": {"C1": -0.43, "C3": -0.08, "C5": -0.1, "C7": -0.1, "C9": -0.08, "C11": -0.41}, "work_function_eV": {"clean": 5.21, "with_it": 4.24}, "d_band_centre_of_the_bonded_atoms_when_clean_eV": -1.39, "moment_of_the_cell_μB": {"clean": 106.89, "with_it": 102.63}, "largest_move_of_a_slab_atom_Å": 0.15, "wavenumbers_cm-1": "747i 132 190 233 271 311 327 353 406 449 471 514 545 612 710 764 776 803 821 834 931 982 1096 1177 1192 1218 1348 1366 1386 1403 1836 2597 2990 3002 3015 3025", "structure_Å": "C1 0.00 0.00 1.22; H2 -1.30 -0.98 1.61; C3 1.10 -0.30 2.04; H4 1.12 -1.19 2.68; C5 2.27 0.58 2.11; H6 3.16 0.09 2.52; C7 2.35 2.01 2.11; H8 3.27 2.40 2.55; C9 1.25 2.97 2.09; H10 1.34 3.81 2.80; C11 0.02 2.76 1.42; H12 -0.87 3.27 1.90; Co(s) -1.25 -0.76 0.10; Co(s) 1.30 -0.75 0.00; Co(s) -0.05 1.44 0.05; Co(s) 2.58 1.40 0.12; Co(s) 1.27 3.57 0.06; Co(s) -1.23 3.58 0.02"}}, "doubts": ["Some of these results are doubtful; see the notes after them."], "notes_on_the_results": {"doubts": ["CHCHCHCHCHC* changes the cell's moment by -4.0 μB in rev-vdW-DF2, but by -2.0 in r²SCAN+rVV10, so their magnetic states may differ.", "The top changes the cell's moment by -4.3 μB in rev-vdW-DF2, but by -2.0 in r²SCAN+rVV10, so their magnetic states may differ."]}, "run_times": ["a search for a fragment's poses with the learned potential PET-MAD (76 atoms): 726 s on 16 vCPUs (Intel Xeon).", "a search for a step's saddles with the learned potential PET-MAD (76 atoms): 879 s on 16 vCPUs (Intel Xeon).", "rev-vdW-DF2 search for a saddle and its ends in our DFT code, with the learned potential PET-MAD choosing the steps (76 atoms): 661 s on 16 vCPUs (AMD EPYC).", "rev-vdW-DF2 relaxation of a slab in our DFT code (64 atoms): 82 s on 16 vCPUs (Intel Xeon).", "rev-vdW-DF2 single point on a slab in our DFT code, with a search for lower electronic states, 3 runs (64 to 76 atoms): 138 to 294 s each on 16 vCPUs (AMD EPYC, Intel Xeon).", "r²SCAN+rVV10 single point on a slab in our DFT code, with a search for lower electronic states, 2 runs (64 to 76 atoms): 241 to 285 s each on 16 vCPUs (AMD EPYC).", "optB88-vdW single point on a slab in our DFT code, with a search for lower electronic states, 2 runs (64 to 76 atoms): 277 to 521 s each on 16 vCPUs (Intel Xeon).", "RPBE single point on a slab in our DFT code, with a search for lower electronic states, 2 runs (64 to 76 atoms): 124 to 252 s each on 16 vCPUs (AMD EPYC, Intel Xeon).", "searches for saddles and their ends with a learned potential, and not DFT (76 atoms): 5 s on one shared H100.", "rev-vdW-DF2 force constants of an adsorbate by finite differences in our DFT code, 2 runs (76 atoms): 975 to 1,356 s each on 16 vCPUs (Intel Xeon)."]}